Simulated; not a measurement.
{"formula": "Cs3Sm3PuS8", "space_group": "R-3m", "property": "refractive index and optical absorption", "method": {"name": "r²SCAN+rVV10 by independent particles, moved to HSE06's gap, without excitons, local fields, phonons or spin–orbit coupling", "program": "our DFT code", "known_error": "We have no test on magnets or with 4f electrons held in the core, and in our tests on 54 other crystals with direct gaps over 1.2 eV, it missed the refractive index measured below the gap by 3% on average."}, "notes": ["Spin–orbit coupling, which is left out, splits a partly filled f shell, and may change the gap and this spectrum markedly.", "The onsets share the error of HSE06's gap. We have no test on such magnets, and in our tests on four magnetic dioxides of actinides HSE06 missed the measured gap by 0.3 eV on average.", "Coordinates of k are in the reciprocal axes of the conventional cell.", "The remaining notes are on the crystal's structure and ground state.", "Sm is calculated as trivalent, with its 4f electrons held in the core, so their moment and levels are left out. Its PAW file is pslibrary's, regenerated with an added f projector that was set by agreement with VASP.", "Sm's empty 4f level may really lie below the conduction band, and narrow the gap.", "A partly filled 5f shell has several states in r²SCAN, and a calculation can end in one that is up to 0.1 eV per atom above the lowest, with another gap and another ranking of the magnetic orders.", "r²SCAN puts the filled 5f levels of plutonium too high and the empty ones too low, so the real gap may be much wider than r²SCAN's.", "The ground state's values with spin–orbit coupling are our DFT code's without it, plus the changes that VASP finds in r²SCAN, since our DFT code can't add it with our PAW files that hold 4f electrons in the core.", "r²SCAN+rVV10 can choose the wrong magnetic order, or give one to a crystal that really has none."], "caution": "Some of these results are doubtful; see the notes after them.", "structure": {"cell": {"a": 8.191, "c": 24.43}, "sites": [["Cs", "9d", 0.5, 0, 0.5], ["Sm", "9e", 0.5, 0, 0], ["Pu", "3a", 0, 0, 0], ["S", "6c", 0, 0, 0.2717], ["S", "18h", 0.1612, 0.8388, 0.0598]], "relaxed_in": "r²SCAN+rVV10", "starting_structure": "a calculated one from the Alexandria database"}, "values": {"refractive_index_at_long_wavelengths": 2.15, "electronic_permittivity": 4.61, "refractive_index_at_589_nm": 2.35, "refractive_index_at_589_nm_by_polarisation": {"across c": 2.46, "along c": 2.12}, "birefringence_at_long_wavelengths": 0.165, "birefringence_at_589_nm": 0.34, "abbe_number": null, "onset_of_direct_absorption_at_1_per_μm_eV": 2.15, "onset_above_band_gap_eV": 0.19, "onset_of_direct_absorption_at_10_per_μm_eV": 3.95, "direct_absorption_at_589_nm_per_μm": 0.16, "efficiency_of_an_ideal_solar_cell_0.5_μm_thick_by_direct_absorption_percent": 17.1}, "ground_state": {"method": "r²SCAN+rVV10", "program": "our DFT code", "energy_above_hull_meV_per_atom": 14, "magnetic_order_without_4f_moments": "ferromagnetic", "kind_of_order_is_decided_in_this_method": false}, "notes_on_the_results": {"notes": ["Every transition is moved up by 1.12 eV, which makes the least direct gap 2.09 eV, as in HSE06. The band gap in HSE06 is 1.96 eV, and without phonons nothing is absorbed between the two.", "The transition across r²SCAN+rVV10's least direct gap, at the zone-boundary point k = (0, 0.5, 1), is forbidden or nearly so: its Kane energy 2|p|²/m is under 0.01 eV. The first transition at that point whose mean Kane energy is 1 eV or more lies 2.24 eV higher.", "Some polarisation reaches 1 per μm at 2.13 eV, and at 3.50 eV all of them do, a spread of 1.37 eV. By axis, it is first reached at 2.14 eV across c and 3.47 eV along c.", "Up to 9 eV, the mean ε₂, smoothed by 0.1 eV, has peaks of 0.94 at 3.0 eV, 4.5 at 4.7 eV and 7.4 at 7.9 eV.", "Light of 589 nm lies above the direct gap, so the index there is the real part of a complex one, which we haven't tested and which can change fast with the wavelength. The mean index rises by 0.0551 from 656 to 486 nm, for an Abbe number of 24.6, which doesn't count, since the crystal absorbs at or near those wavelengths.", "Sunlight (AM1.5G) offers 15.5 mA/cm² above the band gap of 1.96 eV, of which a film 500 nm thick on a mirror, with no reflection at its front, absorbs 11.2 by direct transitions. With only the radiative loss of a perfect absorber with that gap, a film's efficiency would be 17.1%. That is as uncertain as the absorption near the edge.", "The shift exceeds the gap that it corrects, so the strength of the absorption near the edge is uncertain. Where that absorption is strong, the index is uncertain too, even at long wavelengths. In a magnet one shift for all transitions is crude, and those within an ion's own shell, which colour many such crystals, are missing. Its magnetic order, with its orbitals, has less symmetry than the given structure, and so adds to any difference between polarisations. Domains, or warmth, would average that part out. With Pu, spin–orbit coupling could lower the edge by anything from almost nothing to about 1.2 eV, and no value from this spectrum is corrected for that. If p, d or f levels of Pu form a band edge, spin–orbit coupling mixes them, which can brighten a weak or forbidden transition, though not one that parity forbids, and can shrink the spread between polarisations. The 4f electrons of Sm are held in the core, so every transition from or to them is missing, and the real crystal can absorb light below these onsets. r²SCAN+rVV10 misplaces the f levels of Pu, so the transitions from or to them are unreliable.", "The order of its spins splits polarisations that the given structure makes alike, so the spread of the onsets is unsure, and the birefringence may owe something to that order.", "The remaining notes are on the crystal's structure and ground state.", "The ground state's moments on plutonium are the spins alone, without the orbital moments that spin–orbit coupling brings. The real moments on plutonium, and their order, may be quite different, or they may vanish.", "The magnetic order is undecided, since the lowest states are too close to rank with confidence.", "The gap depends on the order: in r²SCAN+rVV10 and on the same k-points, another state, with opposed spins and no net moment, has a gap that is 0.12 eV wider."]}, "run_times": {"this_property": ["Our DFT code, HSE06 single point with band energies, 2 runs (15 atoms, 16 k-points, bands at 5 k-points, spin-polarised): 7.7 to 20 min each on 16 vCPUs.", "Our DFT code, PBEsol+U single point, 3 runs (15 atoms, 6 k-points, spin-polarised): 16 to 91 s each on 4 vCPUs (Intel Xeon), summing to 2.9 min.", "Our DFT code, PBEsol+U search for the lowest filling of the orbitals (15 atoms, 6 k-points, spin-polarised, light settings): 3.2 min on 4 vCPUs (Intel Xeon).", "Our DFT code, r²SCAN+rVV10 single point with independent-particle optics, 2 runs (15 atoms, 84 k-points, spin-polarised): 2.5 min (1 k-point for the optics, 52 empty bands) and 24 min (110 empty bands, k·p interpolation between the k-points) on 16 vCPUs (Intel Xeon).", "Together these used 15 vCPU-hours."]}}